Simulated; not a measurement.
{"formula": "Pa2NiSi3", "space_group": "Pmm2", "property": "optical response and colour of a metal", "method": {"name": "r²SCAN", "program": "dft", "known_error": "In our tests on 21 metals, its reflectance near 633 nm missed the measured one by 4 percentage points in the median, but by 19 to 28 in copper, TiN and AuAl₂, and in an earlier test by 38 in VN."}, "notes": ["The spectrum is that of independent particles, without local fields or spin–orbit coupling. The free electrons' damping isn't calculated, but taken as 0.1 eV. The transitions between bands are smeared by 0.1 eV, and their lifetimes, which would smooth peaks and dips, are left out.", "A reflectance is a flat surface's at normal incidence, and the colour is that of its mirror reflection in daylight. They and ε are means over polarisations. The film is free-standing and has that mean ε, and the sunlight is AM1.5G. The sphere is far smaller than the wavelength, and a value for a range is a mean over photon energy.", "Correlation, which makes the electrons of a narrow f band heavier, is left out, so the real plasma energies are probably lower. r²SCAN misplaces the f levels of Pa, so the transitions from or to them are unreliable.", "The lowest plasmon is taken as the first energy at which ε₁ rises through zero with an ε₂ under 2, or under 5 if that zero is sharp. The strongest peak of energy loss can lie far higher. Over 8 eV ε₁ often grazes zero, so the plasmon can be many eV wide, and another zero could have counted. Its energy hasn't been tested against measurement.", "The remaining notes are on the crystal's structure and ground state.", "Few compounds of Pa have been made, so a missing competing phase is likelier than usual.", "DFT can miss strong correlation in the 5f bands of protactinium, so the real states at the Fermi level may be quite different."], "values": {"unscreened_plasma_energy_of_free_electrons_eV": 2.73, "least_unscreened_plasma_energy_over_polarisations_eV": 2.05, "polarisation_of_plasmon_and_onset": "along b", "lowest_plasmon_eV": 16.6, "interband_onset_eV": null, "reflectance_percent": {"450 nm": 47, "550 nm": 49, "633 nm": 52, "650 nm": 52}, "permittivity_at_633_nm": {"ε1": 2.7, "ε2": 22}, "interband_ε2": {"0.5 eV": 77, "0.75 eV": 55, "1 eV": 32, "1.25 eV": 25, "1.5 eV": 22, "2 eV": 21, "3 eV": 13, "5 eV": 11}, "colour_CIELAB": {"L*": 76, "a*": 1, "b*": 2, "C*": 2}, "sunlight_absorbed_by_an_opaque_piece_percent": 45, "daylight_through_a_10_nm_film_percent": 25, "width_of_hyperbolic_range_eV": 0.0, "absorption_of_a_small_sphere_in_water_um2_per_um3": {"400 to 700 nm": 14, "700 to 1350 nm": 5.9}, "mean_interband_ε2_from_800_to_2500_nm": 39}, "structure": {"cell": {"a": 3.992, "b": 3.986, "c": 6.814}, "sites": [["Pa", "1a", 0, 0, 0], ["Pa", "1b", 0, 0.5, 0.4992], ["Ni", "1c", 0.5, 0, 0.6718], ["Si", "1c", 0.5, 0, 0.3453], ["Si", "1d", 0.5, 0.5, 0.1685], ["Si", "1d", 0.5, 0.5, 0.8249]], "relaxed_in": "r²SCAN", "starting_structure": "a calculated one from the Open Quantum Materials Database"}, "ground_state": {"method": "r²SCAN", "program": "dft", "energy_above_hull_meV_per_atom": 14, "magnetic_order": "none"}, "notes_on_the_results": {"notes": ["The free electrons' plasma energy is 2.73 eV (2.8 along a, 3.2 along b and 2.0 along c). The plasmon is given for light polarised along b, where the crystal conducts best. That polarisation's ε₁ first rises through zero at 1.45 eV, but with an ε₂ of 22 that is too damped to count as a plasmon. The lowest zero that is sharp, or has little loss, is the plasmon at 16.60 eV.", "For light polarised along b, the ε₂ of the transitions between bands is already over 1 at 0.3 eV, the lowest energy that is looked at, so no onset is given. A clear window, in which it stays under 1 just above the plasmon, is looked for only where the plasmon lies under 5 eV.", "At 633 nm, by axis, ε is 3.4 + 12i along a, 1.1 + 26i along b and 3.6 + 27i along c. Depending on the polarisation, it reflects 41% along a, 57% along b and 57% along c, a contrast of 16 points.", "The absorption of a small sphere of it in water has no strong, clear peak between 0.5 and 5 eV, but rises to 42 μm² per μm³ by 5 eV. The sphere's plasmon needs ε₁ near −3.5 and a small ε₂.", "From 2.00 eV to 3.09 eV, ε₁ is negative for one polarisation and positive for another, and that is the widest of several such stretches. But to count as hyperbolic it has to be larger in size than ε₂ in both, and no such range is 0.05 eV wide. Within that stretch it comes nearest at 2.20 eV, where ε is 6.8 + 10i along a, −2.6 + 20i along b and −0.15 + 23i along c.", "The remaining notes are on the crystal's structure and ground state.", "The crystal lies 14 meV per atom above another structure of this formula, one built by analogy with a form of Th₂NiSi₃, in space group P-6m2."]}, "run_times": {"this_property": ["r²SCAN single point with independent-particle optics (6 atoms, 560 k-points, 280-point k-mesh for the optics, 91 bands, k·p interpolation between the k-points): 31 s on 4 vCPUs (AMD EPYC)."]}}